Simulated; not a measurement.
{"formula": "Al6Am4O12Te", "space_group": "I-43m", "property": "magnetic ground state among collinear orders", "method": {"name": "r²SCAN", "program": "dft", "known_error": "On compounds of Ce, Yb and the actinides in our tests, it told rightly whether a magnet has a net moment or is an antiferromagnet in 29 of 41, and gave moments to 30 of 43 that have no magnetic order."}, "notes": ["The moments are spins alone, and a site's is that within a sphere whose radius is about 0.4 of its atom's shortest bond.", "The values with spin–orbit coupling rest on a further run, with no atom moved and the spins started along c. All the others leave it out.", "Nearly all the compounds of Am from which the hull is built are copies of like elements' compounds, so a missing competing phase is likelier than usual.", "A partly filled 5f shell has several states in r²SCAN, and a calculation can end in one that is up to 0.1 eV per atom above the lowest, with another gap and another ranking of the magnetic orders. In our tests against measurement, r²SCAN bound trivalent americium too weakly, by about 0.8 eV for each Am atom, and tetravalent by 0.4. So it can make americium divalent where it really isn't.", "The moments on americium are the spins alone, without the orbital moment. In trivalent americium, the usual kind, the orbital moment cancels the spin, so americium may really have no moment.", "r²SCAN puts the filled 5f levels of americium too high and the empty ones too low, so the real gap may be much wider than r²SCAN's, as it was by 1.5 to 2 eV in our tests of three dioxides.", "With spin–orbit coupling a gap in r²SCAN is usually too narrow, so it needn't be nearer the real one than the gap without."], "caution": "Some of these results are doubtful; see the notes after them.", "values": {"magnetic_order": "ferromagnetic", "kind_of_order_is_decided_in_this_method": false, "net_moment_μB_per_formula_unit": 28.0, "magnetisation_T": 0.8, "site_moments_μB": {"Am": 6.18, "Te": -0.05}, "with_spin_orbit": {"sizes_of_spin_moments_μB": {"Am": 5.99}, "net_spin_moment_μB_per_formula_unit": 27.38}, "without_it_on_the_same_k_points": {"sizes_of_spin_moments_μB": {"Am": 6.18}, "net_spin_moment_μB_per_formula_unit": 28.0}, "list_of_orders": [{"order": "parallel spins", "energy_meV_per_magnetic_atom": 0}, {"order": "spins opposed in half of the Am–Am pairs at 4.88 Å and none at 5.23 Å", "energy_meV_per_magnetic_atom": 0.8}, {"order": "spins opposed in all of the Am–Am pairs at 4.88 Å and none at 5.23 Å", "energy_meV_per_magnetic_atom": 1.6}, {"order": "spins opposed in half of the Am–Am pairs at 4.88 Å and half at 5.23 Å", "energy_meV_per_magnetic_atom": 2.7}]}, "structure": {"cell": {"a": 9.359}, "sites": [["Al", "12d", 0.25, 0.5, 0], ["Am", "8c", 0.1976, 0.1976, 0.1976], ["O", "24g", 0.152, 0.152, 0.4525], ["Te", "2a", 0, 0, 0]], "relaxed_in": "r²SCAN", "starting_structure": "a guess, made by putting other elements into another crystal's structure, with its cell estimated from like compounds, by learned potentials and a fit to DFT's volumes"}, "ground_state": {"method": "r²SCAN", "program": "dft", "energy_above_hull_meV_per_atom": 1}, "notes_on_the_results": {"notes": ["By their coarse meshes of k-points, the list's energies can be several meV off.", "The magnetic order is undecided, since the lowest states are too close to rank with confidence. One of them has opposed spins and no net moment, and the values are for another.", "This is the lowest state found from six collinear starts. The list's distances and energies, per Am, are from rougher runs with fewer k-points, on the structure relaxed from parallel spins. With the full k-points, and relaxed only where that promised a gain, the best other state lies 0.8 meV per Am higher. The gap depends on the order: in r²SCAN and on the same k-points, another state, with opposed spins and no net moment, has a gap that is 0.25 eV wider. The list leaves out further states, from +3.6 up."]}}